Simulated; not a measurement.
{"formula": "K3VO4", "space_group": "I-42m", "property": "spin–orbit splittings at the band edges", "method": {"name": "r²SCAN with spin–orbit coupling", "program": "dft", "known_error": "In our tests on 11 semiconductors with no atom heavier than tellurium, r²SCAN's split-off energies were typically 5% under the measured ones (in Carrier and Wei, arXiv:cond-mat/0403409), while its gaps are usually too narrow, and its spin splittings have had only one test against measurement (Sakano et al., arXiv:1205.3005)."}, "notes": ["The bands, and so the gap, were made self-consistent with spin–orbit coupling, with no atom moved.", "Coordinates of k are in the reciprocal axes of the conventional cell.", "The remaining notes are on the crystal's structure and ground state.", "In a chromate or an alkali metal's vanadate, the gap in r²SCAN can be too wide, as four were by 15 to 23% in our tests."], "caution": "The crystal's structure or ground state is in some doubt; see the notes after the results.", "structure": {"cell": {"a": 5.596, "c": 10.262}, "sites": [["K", "2a", 0, 0, 0], ["K", "4d", 0, 0.5, 0.25], ["V", "2b", 0, 0, 0.5], ["O", "8i", 0.1787, 0.1787, 0.4045]], "relaxed_in": "r²SCAN", "starting_structure": "a calculated one from the Materials Project"}, "values": {"r²SCAN_gap_without_the_coupling_eV": 4.19, "r²SCAN_gap_with_the_coupling_eV": 4.19, "valence_top_at": "zone-boundary point k = (0, 0, 1)", "conduction_bottom_at": "Γ", "valence_spin_splitting_meV": 0, "valence_spin_splitting_coefficient_α_eV_Å": "under 0.05", "conduction_spin_splitting_meV": 0, "conduction_spin_splitting_coefficient_α_eV_Å": "under 0.05"}, "ground_state": {"method": "r²SCAN", "program": "dft", "energy_above_hull_meV_per_atom": 71, "magnetic_order": "none"}, "notes_on_the_results": {"notes": ["Without the coupling, the valence edge at the zone-boundary point k = (0, 0, 1) has three levels within 139 meV. With it, the second pair of levels there lies 135 meV lower than the first, and the third 144 meV lower. The closest fit to one threefold level has a split-off energy of 13 meV. That doesn't count as a value, since unrelated levels can fit so small an energy by chance.", "Without the coupling, the conduction edge isn't a threefold level that lies clear of the other bands, so it gets no split-off energy.", "Spins at the valence edge: the band's two branches lie within 1 meV of each other. Near the zone-boundary point k = (0, 0, 1) they have no splitting that is linear in k, or one with a coefficient under 0.05 eV Å. The fit gives about 0.005, which is too small to be resolved here.", "Spins at the conduction edge: the band's two branches lie within 1 meV of each other. Near Γ they have no splitting that is linear in k, or one with a coefficient under 0.05 eV Å. The fit gives about 0.009, which is too small to be resolved here.", "The remaining notes are on the crystal's structure and ground state.", "The crystal's relaxation moved far from the starting structure.", "The crystal lies 71 meV per atom above another structure of this formula, one built by analogy with a form of K₃PO₄, in space group Pnma.", "Another structure of this formula, one from the Materials Project in space group P2_13, lies 55 meV per atom below the crystal."]}, "run_times": {"this_property": ["r²SCAN+SOC single point with band energies (8 atoms, 75 k-points, with a search for the band edges over many further k-points): 18 s on 16 vCPUs (AMD EPYC)."]}}